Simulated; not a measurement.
{"formula": "Ba2SrSb2", "space_group": "P2_1/c", "property": "effective masses", "method": {"name": "r²SCAN+rVV10 without spin–orbit coupling or phonons, as the bare bands' conductivity masses, averaged over each edge's carriers at 300 K", "program": "The DFT code and BoltzTraP2 26.3.1", "known_error": "In our tests against HSE06 with spin–orbit coupling, r²SCAN's mean masses were 8% off for the electrons of 12 semiconductors and 13% off for the holes of nine, which were mostly too light."}, "notes": ["A carrier's mass is the harmonic mean over directions.", "The distance to the next band is the least at one k-point, among the states within 0.1 eV of the edge.", "Spin–orbit coupling on its heavy atoms can change the masses markedly.", "Coordinates of k are in the reciprocal axes of the conventional cell.", "The remaining notes are on the crystal's structure and ground state.", "The gap in r²SCAN+rVV10 is typically 20 to 30% too narrow, by our tests."], "values": {"electron_mass_mₑ": 0.84, "electron_masses_by_direction_mₑ": {"along b": 0.61, "at 19° from [10−1]": 0.99, "at 6° from [101]": 1.1}, "electron_density_of_states_mass_mₑ": 1.3, "effective_density_of_conduction_states_at_300_K_per_cm3": 3.8e+19, "conduction_bottom_at": "zone-boundary point k = (0, 0.5, 0)", "distance_to_the_next_conduction_band_eV": 0.0, "hole_mass_mₑ": 1.9, "hole_masses_by_direction_mₑ": {"at 16° from the normal to the ab plane": 1.1, "along b": 2.1, "at 16° from a": 5.3}, "hole_density_of_states_mass_mₑ": 2.2, "effective_density_of_valence_states_at_300_K_per_cm3": 8.4e+19, "valence_top_at": "zone-boundary point k = (0.5, 0, 0)", "distance_to_the_next_valence_band_eV": 0.0}, "structure": {"cell": {"a": 11.081, "b": 8.969, "c": 8.807, "beta": 94.94}, "sites": [["Ba", "4e", 0.0759, 0.2302, 0.0233], ["Ba", "4e", 0.313, 0.6992, 0.976], ["Sr", "4e", 0.3785, 0.1093, 0.8341], ["Sb", "4e", 0.1241, 0.5616, 0.2409], ["Sb", "4e", 0.3712, 0.0634, 0.2027]], "relaxed_in": "r²SCAN+rVV10", "starting_structure": "a calculated one from the Alexandria database"}, "ground_state": {"method": "r²SCAN+rVV10", "program": "dft", "energy_above_hull_meV_per_atom": 50, "magnetic_order": "none"}, "notes_on_the_results": {"notes": ["Two bands meet at the conduction bottom, to within 5 meV."]}, "run_times": {"this_property": ["r²SCAN+rVV10 single point with band energies, 6 runs (20 atoms, 12 k-points): from 20 s (bands at 25 k-points) to 2.3 min (bands at 320 k-points) on 16 vCPUs, summing to 8.1 min.", "r²SCAN+rVV10 single point with band energies (20 atoms, 12 k-points, bands at 1 k-point): 18 s on 4 vCPUs (AMD EPYC).", "BoltzTraP2, band interpolation and Boltzmann transport (20 atoms, 16 bands, 670 irreducible k-points): 16 s on 4 vCPUs (AMD EPYC).", "Together these used 2.2 vCPU-hours."]}}